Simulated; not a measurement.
{"formula": "Cs3RuO3", "space_group": "Cmcm", "property": "band gap", "method": {"name": "HSE06, without phonons or spin–orbit coupling", "program": "dft", "known_error": "In our one test on a magnet of a 4d or 5d metal HSE06's gap was about 2 eV wider than the measured one, and in 44 magnetic insulators of 3d metals it missed by 0.7 eV on average."}, "notes": ["Whether the gap is direct is judged in the zone of the magnetic cell, which is twice as large as the crystal's primitive cell and folds its bands.", "An atomic sphere holds only a third to three quarters of a 4d or 5d ion's spin.", "The remaining notes are on the crystal's structure and ground state.", "r²SCAN+rVV10 can choose the wrong magnetic order, or give one to a crystal that really has none."], "caution": "The crystal's structure or ground state is in some doubt; see the notes after the results.", "structure": {"cell": {"a": 9.69, "b": 11.914, "c": 6.077}, "sites": [["Cs", "4c", 0, 0.1097, 0.25], ["Cs", "8g", 0.1984, 0.3882, 0.25], ["Ru", "4c", 0, 0.7047, 0.25], ["O", "4c", 0, 0.8617, 0.25], ["O", "8g", 0.1708, 0.6443, 0.25]], "relaxed_in": "r²SCAN+rVV10", "starting_structure": "a calculated one from the Alexandria database"}, "values": {"band_gap_eV": 2.35, "gap_type": "direct", "least_direct_gap_eV": 2.35, "sizes_of_the_largest_moments_within_atomic_spheres_μB": {"Ru": 0.5, "O": 0.12}}, "ground_state": {"method": "r²SCAN+rVV10", "program": "dft", "energy_above_hull_meV_per_atom": 0, "band_gap_eV": 0.96, "magnetic_order": "antiferromagnetic"}, "notes_on_the_results": {"notes": ["The remaining notes are on the crystal's structure and ground state.", "The crystal's relaxation began in space group P2_1/m with 14 atoms in the primitive cell, and ended within 0.03 Å of the higher symmetry of space group Cmcm.", "An estimate puts this formula's other structure higher. It rests on a stored DFT result in the DFT code's r²SCAN, shifted by a fit to the scale of the DFT code's r²SCAN+rVV10. Only the shift depends on a structure that a learned potential relaxed.", "The ground state leaves out spin–orbit coupling, which is strong on Ru, and can change or remove the moments, and with them the order and any gap."]}, "run_times": {"this_property": ["HSE06 single point with band energies (28 atoms, 12 k-points, bands at 4 k-points, spin-polarised): 76 s on 32 vCPUs (Intel Xeon)."]}}